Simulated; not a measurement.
{"formula": "LiBa2ReN4", "space_group": "P2_1/m", "property": "point defect", "of": {"defect": "interstitial N"}, "method": {"name": "r²SCAN supercell at one k-point, searched from several starting structures in PBEsol, corrected for its size, and set against HSE06's band edges", "program": "VASP 6.6.1, with our DFT code for the band edges and the permittivity, and pydefect 0.10.1 for the correction"}, "notes": ["Charges from +1 to −3 were calculated, in a supercell of 64 atoms whose images lie 10.1 Å apart. There, at one mean-value k-point, away from Γ, VASP relaxed 17 defect structures with PBEsol, and then, with r²SCAN, the best at each charge that the defect held. A relaxation stops, often at its first step in the second functional, once it is predicted to gain under 4 meV more in the first or 8 meV in the second, and that gain is counted. One that runs out of steps may have up to 50 meV left. The size correction (after Kumagai and Oba) uses a static permittivity of 12.5 to 14.1 by axis.", "N₂ is taken as no richer than at 1000 K and 1 bar, and all else is at 0 K.", "The remaining notes are on the crystal's structure and ground state.", "The gap in r²SCAN is typically 20 to 30% too narrow, by our tests."], "caution": "Some of these results are doubtful; see the notes after them.", "values": {"host_band_gap_eV": 2.82, "stable_charges": null, "transition_levels": [{"charges": "+1/0", "above_valence_band_eV": 1.28, "below_conduction_band_eV": 1.54}, {"charges": "0/-1", "above_valence_band_eV": 2.17, "below_conduction_band_eV": 0.65}], "formation_energy_with_fermi_level_at_valence_band_top_eV": {"+1": 1.29, "0": 2.57, "-1": 4.74}, "formation_energy_with_fermi_level_in_mid_gap_eV": 2.57, "growth_for_these_energies": {"favours_the_defect": "most", "chemical_potentials_from_elements_at_0_K_eV": {"N": -1.03}, "in_equilibrium_with": ["N₂ gas at 1000 K and 1 bar"]}, "opposite_growth": {"chemical_potentials_from_elements_at_0_K_eV": {"N": -2.01}, "in_equilibrium_with": ["elemental Ba", "elemental Li", "elemental Re"], "adds_to_formation_energy_eV": 0.98}, "unpaired_electrons": {"+1": 0, "0": 1, "-1": 0}, "capture_of_a_carrier": {"charge_before": 1, "captures": "electron", "zero_phonon_line_eV": 1.54, "relaxation_energy_eV": 0.65, "mean_phonon_energy_meV": 92, "huang_rhys_factor": null, "classical_barrier_to_nonradiative_capture_eV": 0.31, "emission_peak_if_radiative_eV": 0.89, "emission_width_at_300_K_eV": 0.59}}, "structure": {"cell": {"a": 6.54, "b": 6.002, "c": 7.485, "beta": 109.71}, "sites": [["Li", "2e", 0.15, 0.25, 0.3644], ["Ba", "2e", 0.6912, 0.25, 0.4217], ["Ba", "2e", 0.7647, 0.25, 0.946], ["Re", "2e", 0.2073, 0.25, 0.7861], ["N", "2e", 0.3727, 0.25, 0.0337], ["N", "2e", 0.3793, 0.25, 0.6343], ["N", "4f", 0.032, 0.0077, 0.7347]], "relaxed_in": "r²SCAN", "starting_structure": "a calculated one from the Materials Project"}, "ground_state": {"method": "r²SCAN", "program": "our DFT code", "energy_above_hull_meV_per_atom": 0, "magnetic_order": "none"}, "notes_on_the_results": {"notes": ["Aligned by the mean electrostatic potential, HSE06's valence-band top lies 0.46 eV below r²SCAN's, and its conduction-band bottom 0.23 eV above r²SCAN's, whose gap is 2.13 eV with the supercell's settings. These values leave out spin–orbit coupling, which hardly changes the ground state's gap. Unless it is said below, a deep level stays put while those edges move, so its depth changes by that edge's shift.", "At a charge of −1, it has 1 N at 1.32 Å. At a charge of 0, with one unpaired electron and 80% of the atoms' spin on two N, it has 1 N at 1.34 Å. At a charge of +1, it has 1 N at 1.26 Å.", "From its element at 0 K, whatever else that would form, it costs 1.03 eV less.", "At a charge of +1 the defect can capture an electron from the conduction-band bottom, which frees 1.54 eV. The atoms then move, by 2.8 amu^½ Å in mass-weighted distance, and give 0.65 eV to phonons, so the emission peaks at 0.89 eV. Of that relaxation, 0.23 eV is the correction for the cell's size, mostly for the ions' polarisation beyond it. The motion and its forces are only those within the cell. By the forces that set off that motion, the phonons' mean energy is 92 meV, and so the Huang–Rhys factor is 7.1. That makes the band 0.57 eV wide at half its height in the cold, and 0.59 eV at 300 K. The two states' parabolas cross 0.31 eV up, which is the classical barrier to capture without light. Any error in HSE06's gap passes into these energies. Stiff modes rule the phonons' mean energy, and far softer ones the atoms' motion, so that Huang–Rhys factor can't be trusted. In our tests in GaN, this method's emission peaks were 0.15 to 0.9 eV too low.", "A separate search, for the crystal's doping limits, found this defect lower, with a formation energy at the valence-band top of 0.91 eV at a charge of +3 and 0.69 eV at +2. So which charges are stable isn't settled, nor is any level or energy that this undercuts.", "These numbers aren't settled, and are only for information. The charges that came out stable are +1, 0 and −1.", "With the Fermi level at the valence-band top, the formation energy is 9.54 eV at a charge of −2 and 12.73 eV at −3. By these runs those charges are never stable, and in a larger cell the defect may not keep them.", "Each charge's spin was chosen at a k-point that splits degenerate levels, and in PBEsol unless another came close there, so a higher one may be the true one. Only its likeliest places were calculated, so a lower one may have been missed. Only the nearest neighbours are listed, so longer bonds may be left out. HSE06 often makes so wide a gap too narrow, by a few tenths of an eV or, in the widest, by over 2 eV, so levels may lie further from one edge or both than is given, and one just inside the true gap may be missed. The edges' error also passes into the formation energies of charged states, and of those with a shallow or localised carrier."], "on_the_method": {"known_error": "This sort of defect wasn't checked systematically, but donors' levels deeper than 0.1 eV were 0.4 eV from measured ones on average, and anion vacancies' 0.6 eV; formation energies were 0.5 eV off for Schottky and Frenkel pairs, nearly all in halides, and a like calculation of neutral oxygen vacancies was 0.8 eV off."}}, "run_times": {"this_property": ["Our DFT code, r²SCAN single point (16 atoms, 36 k-points): 10 s on 4 vCPUs (AMD EPYC).", "Our DFT code, HSE06 single point with band energies (16 atoms, 36 k-points, bands at 2 k-points): 1.7 min on 16 vCPUs (AMD EPYC).", "Our DFT code, r²SCAN single point with band energies (16 atoms, 80 k-points, bands at 4 k-points): 13 s on 4 vCPUs (AMD EPYC).", "Our DFT code, r²SCAN DFPT Γ-point phonons, permittivity and Born charges with their ground state (16 atoms, 60 k-points, further k-points of its own for the field's response): 42 s on 16 vCPUs (AMD EPYC).", "pydefect, finite-size charge corrections, 26 runs: 2 to 4 s each on 4 vCPUs, summing to 57 s.", "Its runs, timed or not, include those on the perfect crystal, and any on an element, but not those behind its hull of competing phases."]}}